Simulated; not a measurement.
{"formula": "CaZr3N4", "space_group": "P6_3/mmc", "property": "Bader charges", "method": {"name": "r²SCAN, with Bader's analysis of the density", "program": "our DFT code", "known_error": "In our tests on over 100 crystals, our DFT code's and VASP's mean charges of an element differed by 0.01 e in the median, and by about 0.3 e at most, in perchlorates, where our DFT code's match a calculation with all the electrons."}, "notes": ["Sites are numbered by element in the order of the structure's list, and are given only where an element's atoms differ by 0.05 e or more.", "A Bader charge is not an oxidation state: in a salt it's usually smaller, and in an alloy it also counts how the atoms share the space.", "Our own script averages the atoms' charges, and gives any maximum of the density on a bond between two like atoms of a non-metal or metalloid to those atoms.", "Electrons between the atoms, as in an electride, count as an atom's unless the density has a maximum there."], "structure": {"cell": {"a": 3.266, "c": 21.873}, "sites": [["Ca", "2c", "1/3", "2/3", 0.25], ["Zr", "2a", 0, 0, 0], ["Zr", "4f", "1/3", "2/3", 0.6219], ["N", "4e", 0, 0, 0.176], ["N", "4f", "1/3", "2/3", 0.061]], "relaxed_in": "r²SCAN", "starting_structure": "a calculated one from the Alexandria database"}, "values": {"mean_charges_e": {"Ca": 1.4, "Zr": 2.1, "N": -1.92}, "charges_of_unlike_sites_e": {"Zr1": 1.97, "Zr2": 2.17, "N1": -1.88, "N2": -1.96}, "mean_basin_volumes_Å3": {"Ca": 11.9, "Zr": 11.3, "N": 13.8}}, "ground_state": {"method": "r²SCAN", "program": "our DFT code", "energy_above_hull_meV_per_atom": 19, "magnetic_order": "none"}, "run_times": {"this_property": ["Our DFT code, r²SCAN single point with Bader charges (16 atoms, 675 k-points): 30 s on 4 vCPUs (AMD EPYC)."]}}